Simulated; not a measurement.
{"formula": "ScPtGaSi", "space_group": "Amm2", "property": "Bader charges", "method": {"name": "r²SCAN, with Bader's analysis of the density", "program": "our DFT code", "known_error": "In our tests on over 100 crystals, our DFT code's and VASP's mean charges of an element differed by 0.01 e in the median, and by about 0.3 e at most, in perchlorates, where our DFT code's match a calculation with all the electrons."}, "notes": ["Sites are numbered by element in the order of the structure's list, and are given only where an element's atoms differ by 0.05 e or more.", "A Bader charge is not an oxidation state: in a salt it's usually smaller, and in an alloy it also counts how the atoms share the space.", "Our own script averages the atoms' charges, and gives any maximum of the density on a bond between two like atoms of a non-metal or metalloid to those atoms.", "Electrons between the atoms, as in an electride, count as an atom's unless the density has a maximum there.", "The values leave out spin–orbit coupling."], "structure": {"cell": {"a": 6.362, "b": 4.18, "c": 9.717}, "sites": [["Sc", "2a", 0, 0, 0], ["Sc", "2b", 0.5, 0, 0.1596], ["Pt", "2a", 0, 0, 0.2819], ["Pt", "2b", 0.5, 0, 0.8668], ["Ga", "4c", 0.2973, 0, 0.4605], ["Si", "4c", 0.1987, 0, 0.7092]], "relaxed_in": "r²SCAN", "starting_structure": "a calculated one from the Open Quantum Materials Database"}, "values": {"mean_charges_e": {"Sc": 1.58, "Pt": -1.76, "Ga": 0.06, "Si": 0.13}, "charges_of_unlike_sites_e": {"Pt1": -1.74, "Pt2": -1.79}, "mean_basin_volumes_Å3": {"Sc": 11.0, "Pt": 23.3, "Ga": 15.2, "Si": 15.2}}, "ground_state": {"method": "r²SCAN", "program": "our DFT code", "energy_above_hull_meV_per_atom": 62, "magnetic_order": "none"}, "run_times": {"this_property": ["Our DFT code, r²SCAN single point with Bader charges (8 atoms, 750 k-points): 80 s on 4 vCPUs (Intel Xeon)."]}}